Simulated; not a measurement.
{"formula": "Cs2LiAmBr6", "space_group": "Fm-3m", "property": "band gap", "method": {"name": "HSE06, without phonons or spin–orbit coupling", "program": "our DFT code", "known_error": "We have no test on such magnets, and in our tests on four magnetic dioxides of actinides HSE06 missed the measured gap by 0.3 eV on average."}, "notes": ["The least direct gap is taken within one spin.", "With americium this gap may depend on the code: in our one test, of its diiodide, VASP's was 0.4 eV narrower than our DFT code's.", "Spin–orbit coupling, which is left out, splits a partly filled f shell, and may change this gap markedly.", "The remaining notes are on the crystal's structure and ground state.", "Nearly all the compounds of Am from which the hull is built are copies of like elements' compounds, so a missing competing phase is likelier than usual.", "A partly filled 5f shell has several states in r²SCAN, and a calculation can end in one that is up to 0.1 eV per atom above the lowest, with another gap and another ranking of the magnetic orders. In our tests against measurement, r²SCAN bound trivalent americium too weakly, by about 0.8 eV for each Am atom, and tetravalent by 0.4. So it can make americium divalent where it really isn't.", "The ground state's moments on americium are the spins alone, without the orbital moments that spin–orbit coupling brings. In trivalent americium, the usual kind, the orbital moment cancels the spin, so americium may really have no moment.", "r²SCAN puts the filled 5f levels of americium too high and the empty ones too low, so the real gap may be much wider than r²SCAN's, as it was by 1.5 to 2 eV in our tests of three dioxides.", "r²SCAN+rVV10 can choose the wrong magnetic order, or give one to a crystal that really has none."], "caution": "The crystal's structure or ground state is in some doubt; see the notes after the results.", "values": {"band_gap_eV": 2.44, "gap_type": "indirect", "valence_top_at": "Γ", "conduction_bottom_at": "L", "least_direct_gap_eV": 2.48, "least_direct_gap_at": "L", "band_gap_with_spin_orbit_eV": null}, "structure": {"cell": {"a": 11.068}, "sites": [["Cs", "8c", 0.25, 0.25, 0.25], ["Li", "4a", 0, 0, 0], ["Am", "4b", 0.5, 0.5, 0.5], ["Br", "24e", 0.2438, 0, 0]], "relaxed_in": "r²SCAN+rVV10", "starting_structure": "a guess, made by putting other elements into another crystal's structure, with its cell estimated from like compounds, by learned potentials and a fit to DFT's volumes"}, "ground_state": {"method": "r²SCAN+rVV10", "program": "our DFT code", "energy_above_hull_meV_per_atom": 0, "band_gap_eV": 0.41, "band_gap_with_spin_orbit_eV": 0.35, "magnetic_order": "ferromagnetic", "kind_of_order_is_decided_in_this_method": false}, "notes_on_the_results": {"notes": ["Both edges belong to the majority spin.", "HSE06 with spin–orbit coupling isn't set up here for magnets. The change that the coupling makes in r²SCAN+rVV10 would leave a gap of 2.37 eV, but what it does to this partly filled shell there needn't hold in HSE06.", "The remaining notes are on the crystal's structure and ground state.", "The magnetic order is undecided, since the lowest states are too close to rank with confidence.", "A distortion to a lower symmetry strains the crystal by up to 1.0% and shifts atoms by up to 0.02 Å, which is averaged out in the structure that is given."]}, "run_times": {"this_property": ["Our DFT code, HSE06 single point with band energies, 2 runs (10 atoms, 3×3×3 k-mesh, bands at 3 k-points, spin-polarised): 2.7 to 2.9 min each on 16 vCPUs (Intel Xeon).", "Our DFT code, PBEsol+U single point, 2 runs (10 atoms, 2×2×2 k-mesh, spin-polarised): 5 s each on 4 vCPUs (AMD EPYC).", "Our DFT code, PBEsol+U search for the lowest filling of the orbitals (10 atoms, 2×2×2 k-mesh, spin-polarised, light settings): 28 s on 4 vCPUs (Intel Xeon).", "Together these used 91 vCPU-minutes."]}}